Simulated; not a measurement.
{"formula": "HfO2", "space_group": "Pca2_1", "property": "point defect", "of": {"defect": "Ru on Hf's site"}, "method": {"name": "r²SCAN supercell at one k-point, searched from several starting structures in PBEsol, relaxed in VASP, given its energies by single points in our DFT code, corrected for its size, and set against HSE06's band edges", "program": "VASP 6.6.1 for the supercells' structures, with our DFT code for their energies, our DFT code for the band edges and the permittivity, our DFT code for the search for higher spins, and pydefect 0.10.1 for the correction", "known_error": "Twenty-nine levels of Ti to Cu, nearly all in tetrahedral semiconductors, were 0.2 eV from measured ones on average, but both in gaps of over 3.5 eV were 0.8 too high; formation energies were 0.5 eV off for Schottky and Frenkel pairs, nearly all in halides, and a like calculation of neutral oxygen vacancies was 0.8 eV off; those tests had no 4d or 5d guest. All those tests but the oxygen vacancies' had VASP's energies for the supercells, and not our DFT code's. For those energies the cells weren't relaxed again in our DFT code, which would usually change the energies only slightly. A capture's relaxation and emission peak are more sensitive to that."}, "notes": ["Charges from +4 to −4 were calculated, in a supercell of 96 atoms whose images lie 10.5 Å apart. There, at one mean-value k-point, away from Γ, VASP relaxed 95 defect structures with PBEsol, and then, with r²SCAN, the best at each charge that the defect held. A relaxation stops, often at its first step in the second functional, once it is predicted to gain under 4 meV more in the first or 8 meV in the second, and that gain is counted. One that runs out of steps may have up to 50 meV left. The size correction (after Kumagai and Oba) uses a static permittivity of 19 to 24 by axis.", "The remaining notes are on the crystal's structure and ground state.", "The gap in r²SCAN is typically 20 to 30% too narrow, by our tests."], "caution": "Some of these results are doubtful; see the notes after them.", "values": {"host_band_gap_eV": 6.08, "stable_charges": null, "transition_levels": [{"charges": "+4/+3", "above_valence_band_eV": null, "below_conduction_band_eV": null}, {"charges": "+3/+2", "above_valence_band_eV": null, "below_conduction_band_eV": null}, {"charges": "+2/+1", "above_valence_band_eV": 1.0, "below_conduction_band_eV": 5.08}, {"charges": "+1/0", "above_valence_band_eV": 2.16, "below_conduction_band_eV": 3.92}, {"charges": "0/-1", "above_valence_band_eV": 2.87, "below_conduction_band_eV": 3.21}, {"charges": "-1/-2", "above_valence_band_eV": 3.9, "below_conduction_band_eV": 2.18}, {"charges": "-2/-4", "above_valence_band_eV": 4.68, "below_conduction_band_eV": 1.4}], "formation_energy_with_fermi_level_at_valence_band_top_eV": {"+4": null, "+3": null, "+2": -1.65, "+1": -0.65, "0": 1.52, "-1": 4.39, "-2": 8.29, "-3": 13.09, "-4": 17.64}, "formation_energy_with_fermi_level_in_mid_gap_eV": 1.34, "growth_for_these_energies": {"favours_the_defect": "most", "chemical_potentials_from_elements_at_0_K_eV": {"Ru": 0.0, "Hf": -7.76}, "in_equilibrium_with": ["solid RuO₂ from the Materials Project"]}, "unpaired_electrons": {"+4": null, "+3": 1, "+2": 2, "+1": 3, "0": 2, "-1": 1, "-2": 0, "-4": 0}, "capture_of_a_carrier": {"charge_before": 0, "captures": "electron", "zero_phonon_line_eV": 3.21, "relaxation_energy_eV": 0.9, "mean_phonon_energy_meV": 67, "huang_rhys_factor": 13.5, "classical_barrier_to_nonradiative_capture_eV": 1.49, "emission_peak_if_radiative_eV": 2.32, "emission_width_at_300_K_eV": 0.62}}, "structure": {"cell": {"a": 5.247, "b": 5.031, "c": 5.06}, "sites": [["Hf", "4a", 0.0325, 0.233, 0], ["O", "4a", 0.133, 0.43, 0.3602], ["O", "4a", 0.2321, 0.9611, 0.7499]], "relaxed_in": "r²SCAN", "starting_structure": "a calculated one from the Materials Project"}, "ground_state": {"method": "r²SCAN", "program": "our DFT code", "energy_above_hull_meV_per_atom": 20, "magnetic_order": "none"}, "notes_on_the_results": {"notes": ["Aligned by the mean electrostatic potential, HSE06's valence-band top lies 0.71 eV below r²SCAN's, and its conduction-band bottom 0.47 eV above r²SCAN's, whose gap is 4.90 eV with the supercell's settings. These values leave out spin–orbit coupling, which narrows the ground state's gap by 0.05 eV. Unless it is said below, a deep level stays put while those edges move, so its depth changes by that edge's shift.", "The formation energies and levels are from single points in our DFT code with r²SCAN, at the same k-point, on the structures that VASP relaxed: the perfect cell's and the defect's at charges of +4, +3, +2, +1, 0, −1, −2, −3 and −4. The elements' energies are our DFT code's too, as the chemical potentials are. The structures, the spins, the orbitals that decide which states count and the relaxation that follows a capture are VASP's. So are r²SCAN's own gap and band edges above, and the energy by which the perfect crystal traps a carrier, which therefore compares only roughly with the energies here.", "With r²SCAN, VASP also ran the states that are stable or nearly so in a larger supercell, of 192 atoms whose images lie 14.3 Å apart, but at a charge of +3, a carrier that was held in the first cell didn't stay localised there. So they all keep the first cell's energies, of which that state's is less sure than usual.", "The level (−2/−4) takes more than one electron at once (negative U), and there the charge −3 lies 0.13 eV higher.", "At a charge of −2, it has 6 O at 2.09 to 2.27 Å, where Hf had 7 O at 2.03 to 2.24 Å (of which 1 O is now 2.97 Å away), and lies 0.4 Å off the site. At a charge of −1, with one unpaired electron and 86% of the atoms' spin on one Ru, it has 6 O at 2.03 to 2.18 Å, where Hf had 7 O at 2.03 to 2.24 Å (of which 1 O is now 2.76 Å away), and lies 0.3 Å off the site. At a charge of 0, with two unpaired electrons and 81% of the atoms' spin on one Ru, it has 6 O at 1.95 to 2.15 Å, where Hf had 7 O at 2.03 to 2.24 Å (of which 1 O is now 2.81 Å away), and lies 0.3 Å off the site. At a charge of −4, it has 4 O at 2.02 to 2.12 Å, where Hf had 7 O at 2.03 to 2.24 Å (of which 3 O are now 2.92 to 3.44 Å away), and lies 1.0 Å off the site. At a charge of +1, with three unpaired electrons and 74% of the atoms' spin on one Ru, it has 6 O at 1.91 to 2.06 Å, where Hf had 7 O at 2.03 to 2.24 Å (of which 1 O is now 2.85 Å away), and lies 0.3 Å off the site.", "Where a closed shell's last filled and first empty orbitals lay close in energy and were at least partly localised, our DFT code relaxed it in r²SCAN both without spin and as a triplet. For the charge of +4, where they lay 0.10 eV apart, the triplet puts a hole into the valence band, and so isn't counted as a state of the defect; its total energy is 0.06 eV lower than the closed shell's. With the true, wider gap the defect might hold such a triplet, so the spin at +4 is unsure in r²SCAN. No state with opposed spins and no net moment was sought.", "At a charge of 0 the defect can capture an electron from the conduction-band bottom, which frees 3.21 eV. The atoms then move, by 2.0 amu^½ Å in mass-weighted distance, and give 0.90 eV to phonons, so the emission peaks at 2.32 eV. Of that relaxation, 0.33 eV is the correction for the cell's size, mostly for the ions' polarisation beyond it. The motion and its forces are only those within the cell. By the forces that set off that motion, the phonons' mean energy is 67 meV, and so the Huang–Rhys factor is 13. That makes the band 0.58 eV wide at half its height in the cold, and 0.62 eV at 300 K. The two states' parabolas cross 1.5 eV up, which is the classical barrier to capture without light. Any error in HSE06's gap passes into these energies. Stiff modes rule the phonons' mean energy, so the Huang–Rhys factor is a lower bound. This isn't the light of a transition within Ru's own d or f shells, which wasn't calculated. The electron is taken from its band's edge, though by this method it first traps itself in this crystal, by 0.36 eV, which would lower the zero-phonon line by as much. In our tests in GaN, this method's emission peaks were 0.15 to 0.9 eV too low.", "At a charge of 0 at least one starting structure didn't settle, or rearranged the whole cell, and is left out. Where Ru has a partly filled d or f shell, its levels are less sure, since r²SCAN misplaces such a shell.", "This method gives each carrier all of its band edge's move from r²SCAN to HSE06, or none of it, though a carrier may really take a part. Carriers that several atoms near the defect share are given none, which may leave the calculated state too low at a charge of +4, +3, +2 and +1. So the energy at a charge of +4 or +3 turns on that, and isn't settled. That leaves the list of stable charges and the levels (+4/+3) and (+3/+2) unsettled.", "These numbers aren't settled, and are only for information. The charges that came out stable are +4, +3, +2, +1, 0, −1, −2 and −4. With the Fermi level at the valence-band top, the formation energy came out at −2.11 eV at a charge of +4 and −1.95 eV at +3. Counted from the valence-band top, the runs put the level (+4/+3) at 0.17 eV and the level (+3/+2) at 0.30 eV.", "O₂ is taken as no richer than at 1000 K and 1 bar, and all else is at 0 K. With the Fermi level less than 0.82 eV above the valence-band top, or less than 1.94 eV below the conduction-band bottom, its energy is below zero, so it would form until it had pushed the Fermi level back.", "By this method, the last hole at a charge of +4 and +3 is bound hardly more deeply, if at all, than one that traps itself in the perfect crystal, which gains 0.57 eV with its self-interaction avoided. So it may belong or pass to the host, and those charges may not be stable. Its structure at a charge of +4, +3 and +2 isn't described here, and may differ by bonds that are broken or made. Each charge's spin was chosen at a k-point that splits degenerate levels, and in PBEsol unless another came close there or a triplet was run as above, so a higher one may be the true one. Only the nearest neighbours are listed, so longer bonds may be left out. HSE06 often makes so wide a gap too narrow, by a few tenths of an eV or, in the widest, by over 2 eV, so levels may lie further from one edge or both than is given, and one just inside the true gap may be missed. The edges' error also passes into the formation energies of charged states, and of those with a shallow or localised carrier.", "The remaining notes are on the crystal's structure and ground state.", "The crystal lies 20 meV per atom above another structure of this formula, a measured one (COD 1528988) in space group P2_1/c."]}, "run_times": {"this_property": ["Our DFT code, r²SCAN single point, 11 runs: from 13 s (12 atoms, 96 k-points) to 3.9 min (96 atoms, 1 k-point, spin-polarised, charged cell) on 4 vCPUs, summing to 26 min.", "Our DFT code, HSE06 single point with band energies (12 atoms, 36 k-points, bands at 10 k-points): 60 s on 16 vCPUs (AMD EPYC).", "Our DFT code, r²SCAN single point with band energies (12 atoms, 128 k-points, bands at 4 k-points): 17 s on 4 vCPUs (AMD EPYC).", "Our DFT code, r²SCAN DFPT Γ-point phonons, permittivity and Born charges with their ground state (12 atoms, 96 k-points, further k-points of its own for the field's response): 32 s on 16 vCPUs (AMD EPYC).", "pydefect, finite-size charge corrections, 92 runs: 2 to 3 s each on 4 vCPUs, summing to 3.5 min.", "Our DFT code, r²SCAN relaxation of a supercell's atoms, to compare its spins, 2 runs (96 atoms, 1 k-point, 7 steps): 9.0 min and 26 min (spin-polarised) on 4 vCPUs (Intel Xeon).", "Its runs, timed or not, include those on the perfect crystal, and any on an element, but not those behind its hull of competing phases."]}}